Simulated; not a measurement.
{"formula": "PtS2", "space_group": "R-3m", "property": "point defect", "of": {"defect": "interstitial Li"}, "method": {"name": "DD-RSH-CAM supercell at one k-point, with the atoms held where r²SCAN+rVV10 left them after a search in PBEsol, and corrected for its size", "program": "VASP 6.6.1, with our DFT code for the band gap and the permittivities, and pydefect 0.10.1 for the correction"}, "notes": ["Charges from +1 to −1 were calculated, in a supercell of 48 atoms whose images lie 9.8 Å apart. There, at one mean-value k-point, away from Γ, VASP relaxed eight defect structures with PBEsol, and then, with r²SCAN+rVV10, the best at each charge that the defect held. A relaxation stops, often at its first step in the second functional, once it is predicted to gain under 4 meV more in the first or 8 meV in the second, and that gain is counted. One that runs out of steps may have up to 50 meV left. The size correction (after Kumagai and Oba) uses a static permittivity of 6.2 to 15.1 by axis.", "Only the nearest neighbours are listed, so longer bonds may be left out.", "The remaining notes are on the crystal's structure and ground state.", "The gap in r²SCAN+rVV10 is typically 20 to 30% too narrow, by our tests."], "structure": {"cell": {"a": 3.529, "c": 16.569}, "sites": [["Pt", "3a", 0, 0, 0], ["S", "6c", 0, 0, 0.2583]], "relaxed_in": "r²SCAN+rVV10", "starting_structure": "a calculated one from the Open Quantum Materials Database"}, "values": {"host_band_gap_eV": 1.72, "stable_charges": [1, 0], "transition_levels": [{"charges": "+1/0", "above_valence_band_eV": 1.33, "below_conduction_band_eV": 0.39}]}, "ground_state": {"method": "r²SCAN+rVV10", "program": "our DFT code", "energy_above_hull_meV_per_atom": 9, "magnetic_order": "none"}, "notes_on_the_results": {"notes": ["VASP then ran DD-RSH-CAM on four of the defect's structures and on the perfect cell, with the atoms held. Those are the states that were stable in r²SCAN or might become so, and the hybrid hasn't tested any other charge. The valence-band top is the perfect cell's highest level, moved by r²SCAN's step from its k-point to the true top, and the gap of 1.7 eV is DD-RSH-CAM's by our DFT code. These values leave out spin–orbit coupling, which widens the ground state's gap by 0.02 eV. DD-RSH-CAM's share of exact exchange falls from 100% at short range to 9% at long range, which is the inverse of the crystal's electronic permittivity, and is half way between at 0.4 Å. Where a band edge is made of d levels whose shell isn't full, DD-RSH-CAM's gap can be far too wide: by 1 to 3 eV in the monoxides from MnO to NiO (Liu et al., 2020, J. Phys.: Condens. Matter 32, 015502). In our tests it is 0.7 eV too wide in TiO₂, whose shell is empty, and in LiCoO₂, whose cobalt has no moment, it is 6.5 eV where HSE06 gives 4.2.", "As the Fermi level rises through the gap, the defect's charge goes from +1 to 0. (+1/0) lies 1.33 eV above the valence-band top and 0.39 eV below the conduction-band bottom. No negative state was found to be stable in the gap (though the crossing (0/−1) lies only 0.05 eV inside the conduction band).", "Counting from the valence-band top, the study from r²SCAN+rVV10's energies, in HSE06's gap of 1.8 eV, has (+1/0) at 1.36 eV. That puts (+1/0) 0.40 eV below HSE06's conduction-band bottom.", "At a charge of +1, it has 6 S at 2.57 Å. At a charge of 0, with one unpaired electron and 56% of the atoms' spin on two Pt, it has 6 S at 2.47 to 2.57 Å.", "The remaining notes are on the crystal's structure and ground state.", "The crystal lies 9 meV per atom above another structure of this formula, a measured one (COD 1541044) in space group P-3m1."], "on_the_method": {"known_error": "This sort of defect wasn't checked systematically, but donors' levels deeper than 0.1 eV were 0.4 eV from measured ones on average, and anion vacancies' 0.2 eV."}}, "run_times": {"this_property": ["Our DFT code, r²SCAN DFPT permittivity and Born charges with their ground state (3 atoms, 392 k-points, further k-points of its own for the field's response): 21 s on 4 vCPUs (AMD EPYC).", "Our DFT code, RPA@r²SCAN dielectric matrix at one q-point with its ground state (3 atoms, 16 k-points, 535 empty bands, 150 eV screening cutoff): 6 s on 4 vCPUs (Intel Xeon).", "Our DFT code, DD-RSH-CAM single point (3 atoms, 256 k-points): 19 s on 16 vCPUs (Intel Xeon).", "Our DFT code, DD-RSH-CAM's screened stand-in single point with band energies, 2 runs (3 atoms, 256 k-points): 17 s (bands at 1 k-point) and 26 s (bands at 4 k-points) on 16 vCPUs (AMD EPYC).", "Our DFT code, r²SCAN single point, 2 runs (3 atoms): 4 s (196 k-points) and 9 s (784 k-points) on 4 vCPUs.", "Our DFT code, r²SCAN single point with band energies, 2 runs (3 atoms, 196 k-points): 4 s (bands at 31 k-points) and 5 s (bands at 100 k-points) on 4 vCPUs (Intel Xeon).", "Our DFT code, HSE06 single point with band energies, 2 runs (3 atoms, 256 k-points): 11 s (bands at 1 k-point) and 16 s (bands at 4 k-points) on 16 vCPUs.", "Our DFT code, r²SCAN single point with band energies (3 atoms, 320 k-points, bands at 4 k-points): 4 s on 4 vCPUs (AMD EPYC).", "Our DFT code, r²SCAN DFPT Γ-point phonons, permittivity and Born charges with their ground state (3 atoms, 392 k-points, further k-points of its own for the field's response): 26 s on 4 vCPUs (Intel Xeon).", "pydefect, finite-size charge corrections, 15 runs: 2 to 4 s each on 4 vCPUs (AMD EPYC), summing to 35 s.", "Its runs, timed or not, include those on the perfect crystal, and the semilocal search for the defect's structures."]}}